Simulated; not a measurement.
{"formula": "Co2Te", "space_group": "Cmcm", "property": "magnetic ground state among collinear orders", "method": {"name": "r²SCAN+rVV10", "program": "dft", "known_error": "On metals of V to Ni other than oxides and halides in our tests, it told rightly whether a magnet has a net moment or is an antiferromagnet in 82 of 96, made strong magnets' net moments 14% too large on average, and gave moments to 13 of 22 that have no magnetic order. Its competing phases and elements may have used any of our builds. Put on one zero, their energies agreed within 0.13 meV per atom in nine of ten, but about one magnetic run in fifty ended in another state."}, "notes": ["The moments are spins alone, and a site's is that within a sphere whose radius is about 0.4 of its atom's shortest bond.", "A label such as Co1 counts that element's sites, in the structure's order.", "The values with spin–orbit coupling rest on a further run, with no atom moved and the spins started along c. All the others leave it out.", "Moments that are too large can reverse the polarisation's sign, as they do in iron.", "In our tests, without rVV10, r²SCAN made most magnetic metals' net moments too large, a few by over half. A weak moment can be several times too large, and even a large one may not be real.", "r²SCAN puts the magnetic metals Cr, Fe and Co too low in energy beside many of their compounds, so this crystal's energy above the hull may be too high."], "caution": "Some of these results are doubtful; see the notes after them.", "structure": {"cell": {"a": 3.657, "b": 16.057, "c": 3.665}, "sites": [["Co", "4c", 0, 0.045, 0.25], ["Co", "4c", 0, 0.4522, 0.25], ["Te", "4c", 0, 0.6586, 0.25]], "relaxed_in": "r²SCAN+rVV10", "starting_structure": "a calculated one from the Alexandria database"}, "values": {"magnetic_order": "ferromagnetic", "kind_of_order_is_decided_in_this_method": false, "net_moment_μB_per_formula_unit": 3.12, "magnetisation_T": 0.68, "site_moments_μB": {"Co1": 1.87, "Co2": 1.55, "Te": -0.05}, "spin_polarisation_at_fermi_level_percent": -25, "with_spin_orbit": {"sizes_of_spin_moments_μB": {"Co": {"from": 1.55, "to": 1.87}}, "net_spin_moment_μB_per_formula_unit": 3.11}, "without_it_on_the_same_k_points": {"sizes_of_spin_moments_μB": {"Co": {"from": 1.54, "to": 1.87}}, "net_spin_moment_μB_per_formula_unit": 3.1}, "list_of_orders": [{"order": "parallel spins", "energy_meV_per_magnetic_atom": 0}, {"order": "spins opposed in none of the Co1–Co1 pairs at 2.34 Å, none of the Co1–Co2 pairs at 2.36 Å, none of the Co2–Co2 pairs at 2.39 Å and all of the Co1–Co2 pairs at 6.54 Å", "energy_meV_per_magnetic_atom": 2.7}, {"order": "spins opposed in none of the Co1–Co1 pairs at 2.34 Å, half of the Co1–Co2 pairs at 2.36 Å, all of the Co2–Co2 pairs at 2.39 Å and all of the Co1–Co2 pairs at 6.54 Å", "energy_meV_per_magnetic_atom": 135}, {"order": "spins opposed in all of the Co1–Co1 pairs at 2.34 Å, none of the Co1–Co2 pairs at 2.36 Å, all of the Co2–Co2 pairs at 2.39 Å and all of the Co1–Co2 pairs at 6.54 Å", "energy_meV_per_magnetic_atom": 251}]}, "ground_state": {"method": "r²SCAN+rVV10", "program": "dft", "energy_above_hull_meV_per_atom": 133}, "notes_on_the_results": {"notes": ["By their coarse meshes of k-points, the list's energies can be several meV off.", "The polarisation is averaged over about 0.1 eV, and is negative since it favours the minority spin.", "The magnetic order is undecided, since the lowest states are too close to rank with confidence. One of them has opposed spins and no net moment, and the values are for another.", "This is the lowest state found from 27 collinear starts. The list's distances and energies, per Co, are from rougher runs with fewer k-points, on the structure relaxed from parallel spins. With the two compared states relaxed and with the full k-points, the best other state lies 1.6 meV per Co higher. The list leaves out further states, from +140 up."]}}